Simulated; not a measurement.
{"formula": "NaNbF5", "space_group": "C2/c", "property": "relaxed structure and formation energy", "method": {"name": "r²SCAN", "program": "dft", "known_error": "On oxides and halides in our tests, it missed measured formation enthalpies by 0.07 eV per atom and volumes by 1% on average. Its competing phases and elements may have used any of our builds. Put on one zero, their energies agreed within 0.13 meV per atom in nine of ten, but about one magnetic run in fifty ended in another state."}, "notes": ["A learned potential took the relaxation's first steps, and DFT finished it. No distortion of lower symmetry was looked for, except any that an order of spins or orbitals brings, so the crystal may be unstable against one.", "The hull is built from a list of measured and predicted phases of these elements, in the same method. Most of those were relaxed by a learned potential and then loosely by DFT, which in a few left the potential's cell as it was.", "In our tests the cohesive energies of 22 transition metals missed by 0.4 eV per atom on average, and a compound carries its elements' errors in proportion.", "A label such as F1 counts that element's sites, in the structure's order.", "The formation energy is relative to bcc Na, bcc Nb and F₂ molecules.", "Our list of phases has no other structure of this formula, so none was compared.", "r²SCAN can choose the wrong magnetic order, or give one to a crystal that really has none."], "caution": "Some of these results are doubtful; see the notes after them.", "structure": {"cell": {"a": 9.09, "b": 6.68, "c": 7.917, "beta": 114.48}, "sites": [["Na", "4e", 0, 0.4741, 0.25], ["Nb", "4a", 0, 0, 0], ["F", "4e", 0, 0.0877, 0.25], ["F", "8f", 0.0212, 0.2914, 0.9696], ["F", "8f", 0.2286, 0.0396, 0.6236]], "relaxed_in": "r²SCAN", "before_relaxation": {"source": "a calculated one from the Alexandria database", "space_group": "C2/c", "cell": {"a": 9.31, "b": 6.861, "c": 8.19, "beta": 115.4}, "sites": [["Na", "4e", 0, 0.4995, 0.25], ["Nb", "4a", 0, 0, 0], ["F", "4e", 0, 0.007, 0.25], ["F", "8f", 0.0034, 0.2903, 0.9965], ["F", "8f", 0.2346, 0.0058, 0.6159]]}}, "values": {"formation_energy_eV_per_atom": -3.206, "energy_above_hull_meV_per_atom": 54, "cohesive_energy_eV_per_atom": 4.91, "band_gap_eV": 0.71, "gap_is_direct": false, "least_direct_gap_eV": 0.75, "density_g_per_cm3": 3.2, "volume_Å3_per_atom": 15.63, "magnetic_order": "ferromagnetic", "kind_of_order_is_decided_in_this_method": false, "net_moment_μB_per_formula_unit": 1.0, "dimensions_of_bonding": 3, "is_polar": false, "nearest_neighbours_Å": {"Nb–F": 1.91, "Na–F": 2.25}, "neighbours": {"Na": "7 F (4 at 2.25 to 2.29 and 3 at 2.58 to 2.61 Å) [distorted NaF₇ pentagonal bipyramid]", "Nb": "6 F (2 at 1.91, 2 at 1.98 and 2 at 2.06 Å) [NbF₆ octahedron, angles 83 to 97°]", "F1": "2 Nb at 2.06 Å (147° apart) and 1 Na at 2.58 Å", "F2": "1 Nb at 1.98 Å and 2 Na at 2.29 and 2.61 Å", "F3": "1 Nb at 1.91 Å and 1 Na at 2.25 Å"}, "shortest_distances_of_other_pairs_Å": {"Na–Nb": 3.73, "Nb–Nb": 3.96, "Na–Na": 3.97}, "lowest_mixture_of_other_formulas": [{"formula": "NaNbF6", "space_group": "R-3", "share_of_atoms": 0.457, "formation_energy_eV_per_atom": -3.362, "structure_is_by_analogy": true}, {"formula": "Na3NbF8", "space_group": "C2/c", "share_of_atoms": 0.343, "formation_energy_eV_per_atom": -3.264, "structure_is_by_analogy": true}, {"formula": "Nb2F5", "space_group": "Im-3m", "share_of_atoms": 0.2, "formation_energy_eV_per_atom": -3.022, "structure_is_from": "the Materials Project"}], "energy_above_that_mixture_meV_per_atom": 54}, "notes_on_the_results": {"notes": ["The crystal's relaxation moved far from the starting structure.", "Through its 7 F, Na shares edges with 2 Na and 2 Nb, and corners with 4 Nb. Through its 6 F, Nb shares edges with 2 Na, and corners with 4 Na and 2 Nb (Nb–F–Nb 147°).", "The magnetic order is undecided, since the lowest states are too close to rank with confidence.", "The band gap is indirect, from a point near k = (0.38, 0, 0.34) to the zone-boundary point k = (1, 0, 0). Both edges of the gap belong to the majority spin. The least direct gap within one spin lies at the zone-boundary point k = (1, 0, 0). Here k is in the reciprocal axes of the conventional cell.", "Without a U, the gap in r²SCAN of a compound with moments on an open d shell can be several times too narrow."]}, "run_times": {"relaxation_and_ground_state": ["The learned potential PET-MAD, first guess at the structure, which DFT may not use (14 atoms): 10 s on 4 vCPUs (AMD EPYC).", "r²SCAN single point, 2 runs (14 atoms): 16 s (98 k-points, light settings) and 33 s (48 k-points, spin-polarised) on 4 vCPUs (Intel Xeon).", "r²SCAN single point, 14 runs (spin-polarised): from 5 s (14 atoms, 98 k-points, light settings) to 47 s (14 atoms, 240 k-points) on 16 vCPUs, summing to 3.5 min.", "r²SCAN relaxation (14 atoms, 100 k-points, spin-polarised, 15 steps): 52 s on 16 vCPUs (Intel Xeon).", "r²SCAN single point with band energies, 2 runs (14 atoms, 192 k-points, spin-polarised): 12 s (bands at 15 k-points) and 30 s (bands at 184 k-points) on 16 vCPUs (Intel Xeon).", "Together these used 85 vCPU-minutes."]}}